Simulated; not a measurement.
{"formula": "Ti10Al3Sb3", "space_group": "P-62m", "property": "plasma frequency and Fermi velocity", "method": {"name": "r²SCAN", "program": "The DFT code and BoltzTraP2 26.3.1", "known_error": "In our tests on 28 metals, its plasma frequencies missed the measured ones by 13% in the median and were mostly too high, most of all in the magnets Fe and FeSn, at 1.7 and 2.6 times the measured."}, "notes": ["BoltzTraP2 interpolated the bands from 84 irreducible k-points. The sums over the Fermi surface are at 300 K, without spin–orbit coupling. The plasma frequency is Drude's, unscreened. All electrons are taken to have one mean free path λ, which isn't calculated. Correlations that make electrons heavier are left out."], "values": {"plasma_frequency_eV": 2.19, "rms_fermi_velocity_1e5_m_per_s": 2.36, "resistivity_times_mean_free_path_1e-16_ohm_m2": 25.3, "lowest_plasma_frequency_eV": 1.85, "highest_plasma_frequency_eV": 2.76, "resistivity_times_mean_free_path_along_best_axis_1e-16_ohm_m2": 17.5, "resistivity_times_mean_free_path_along_worst_axis_1e-16_ohm_m2": 32.5}, "structure": {"cell": {"a": 7.868, "c": 5.299}, "sites": [["Ti", "3f", 0.2459, 0, 0], ["Ti", "3g", 0.7626, 0, 0.5], ["Ti", "4h", "1/3", "2/3", 0.2409], ["Al", "3f", 0.6103, 0, 0], ["Sb", "3g", 0.3993, 0, 0.5]], "relaxed_in": "r²SCAN", "starting_structure": "a calculated one, made by putting other elements into a structure from the Materials Project or the Crystallography Open Database and relaxing it with the learned potential PET-OMat"}, "ground_state": {"method": "r²SCAN", "program": "dft", "energy_above_hull_meV_per_atom": 51, "magnetic_order": "none"}, "notes_on_the_results": {"notes": ["The plasma frequency is 1.85 eV in the ab plane and 2.76 along c, with a root mean square of 2.19. On their own k-mesh, these sums have 0.59 states per eV and atom at the Fermi level.", "The resistivity times λ is 32.5 × 10⁻¹⁶ Ω m² in the ab plane and 17.5 along c, with a harmonic mean of 25.3."]}, "run_times": {"this_property": ["r²SCAN single point with band energies, 3 runs (16 atoms, 200 k-points): from 13 s (bands at 35 k-points) to 42 s (bands at 320 k-points) on 16 vCPUs (AMD EPYC), summing to 73 s.", "BoltzTraP2, band interpolation and Boltzmann transport, 2 runs (16 atoms): 2 s (11 bands, 84 irreducible k-points) and 3 s (10 bands, 35 irreducible k-points) on 4 vCPUs (AMD EPYC).", "Together these used 20 vCPU-minutes."]}}